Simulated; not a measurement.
{"material": "amorphous Si₃₀Te₇₀ oxide", "nominal_atomic_percent": {"O": 66.67, "Si": 10.0, "Te": 23.33}, "how_its_cells_were_made": "The learned potential PET-MAD-S 1.6 cooled 6 melts of about 100 atoms (starting temperature 3200 to 3800 K) at 70 to 84 K/ps, with its pressure corrected to DFT's, to 45% of their starting temperature, and then to 300 K in a few ps. VASP, in r²SCAN+rVV10 without spin, then relaxed each glass's atoms and volume at 0 K. Springs kept the hot anions from pairing. So fast a quench leaves more disorder than a real glass has, and the composition may really crystallise or unmix.", "cell": "Number 4 of 6. One cell's values scatter about the glass's.", "atoms_in_the_cell": {"O": 66, "Si": 10, "Te": 23}, "structure": {"method": "A learned potential's quench, last relaxed in r²SCAN+rVV10 by our DFT code.", "cubic_cell_side_angstrom": 11.443, "positions_angstrom": {"O": [[5.47, 6.08, 10.71], [10.03, 0.53, 2.97], [0.18, 6.59, 5.39], [6.98, 6.1, 7.19], [1.48, 9.12, 0.81], [6.05, 8.36, 2.31], [2.46, 6.05, 4.25], [9.71, 8.77, 9.47], [5.95, 1.31, 8.34], [10.75, 6.23, 8.7], [1.12, 4.67, 10.04], [4.7, 3.94, 0.84], [1.43, 8.41, 8.03], [5.5, 8.15, 9.11], [0.2, 2.3, 1.51], [11.35, 11.0, 8.05], [11.28, 2.55, 7.97], [8.55, 5.24, 10.62], [8.1, 7.62, 0.17], [9.9, 10.22, 4.84], [2.66, 0.77, 3.89], [7.32, 0.59, 1.88], [0.06, 4.96, 3.38], [8.66, 1.73, 8.76], [10.53, 8.33, 0.62], [4.69, 5.97, 5.8], [7.38, 1.06, 6.12], [3.69, 8.08, 11.07], [2.43, 2.78, 8.29], [2.75, 2.76, 10.91], [5.26, 1.23, 11.22], [8.63, 9.63, 2.36], [4.8, 5.31, 3.2], [10.68, 10.76, 10.8], [1.58, 5.55, 7.51], [4.49, 7.84, 4.32], [0.42, 9.18, 5.68], [9.5, 7.97, 6.74], [3.63, 2.46, 5.79], [5.12, 1.91, 3.39], [7.06, 3.03, 10.5], [6.22, 10.17, 7.46], [3.45, 6.37, 9.07], [1.62, 0.67, 9.9], [9.58, 2.6, 5.85], [4.9, 10.47, 3.67], [7.03, 6.58, 4.5], [1.37, 4.04, 5.49], [2.47, 10.43, 5.8], [3.52, 8.61, 2.19], [8.43, 4.33, 8.22], [7.89, 2.41, 3.89], [9.62, 5.84, 1.58], [5.75, 4.02, 8.23], [3.63, 10.62, 0.48], [0.59, 1.09, 5.74], [7.19, 10.99, 9.97], [3.93, 9.04, 7.27], [8.85, 2.84, 1.48], [2.12, 4.43, 1.69], [0.89, 6.64, 1.33], [7.15, 3.74, 5.99], [7.46, 9.1, 4.53], [0.16, 8.51, 3.12], [4.52, 10.54, 9.5], [6.99, 5.54, 1.43]], "Si": [[7.03, 4.48, 7.39], [8.36, 6.04, 0.55], [0.38, 8.18, 1.57], [4.06, 6.21, 4.29], [4.76, 9.0, 3.15], [4.52, 7.16, 9.97], [1.0, 5.41, 4.65], [7.99, 2.43, 5.51], [3.09, 9.13, 0.72], [5.03, 9.52, 8.33]], "Te": [[5.52, 10.83, 11.15], [10.47, 1.21, 6.97], [0.74, 10.48, 9.61], [8.83, 3.39, 9.82], [6.95, 2.36, 2.25], [3.07, 2.9, 1.3], [0.03, 4.94, 1.49], [1.16, 11.16, 4.57], [5.1, 5.8, 1.21], [7.52, 0.12, 8.1], [9.21, 7.18, 8.43], [4.38, 0.9, 4.8], [6.12, 7.29, 5.98], [8.47, 10.92, 3.79], [2.83, 3.97, 6.79], [2.26, 8.53, 6.39], [1.1, 2.66, 9.71], [5.39, 2.61, 9.61], [7.76, 7.91, 3.09], [9.2, 9.36, 11.24], [1.4, 6.38, 9.17], [10.07, 1.37, 1.25], [10.48, 8.17, 4.9]]}}, "density": {"method": "The volume that VASP's r²SCAN+rVV10 gave after the learned potential's quench.", "known_error": "It was 4% from the measured density (root mean square) in 45 oxide glasses and dense films.", "g_per_cm3": 4.73}, "thermal_conductivity": {"method": "Calculated by the harmonic theory of Allen and Feldman, in r²SCAN+rVV10 without spin, by our plane-wave PAW DFT code. That relaxed the cell's atoms again at its volume, to 0.003 eV/Å, and found its force constants by perturbation theory, at 500 eV and Γ. They were interpolated to 4×4×4 wavevectors, with the long-ranged forces of the Born charges. A mode's diffusivity sums its couplings to the others by the heat flux, and we gave that sum's delta function a Gaussian's standard deviation of 1.1 meV, which is four spacings of the lower half of the modes. The modes have Bose–Einstein statistics, and the structure is frozen at every temperature. Anharmonicity, the long free paths of sound waves, any electrons' heat and a film's interfaces are left out.", "known_error": "It usually reads low, and it failed its check on films. For about 55 bulk oxide glasses at room temperature, it gave a median 0.8 of the measured value, and 0.65 to 1.1 for eight in ten. About a quarter of those were measured as diffusivities, which we multiplied by our own heat capacities. For 19 oxide and nitride films the median was 0.8 too, but that range was 0.5 to 1.6, and it predicted the changes between one laboratory's films no better than assuming none. In–Zn and In–Ga–Zn oxides read 0.45 to 0.75, and no oxide of Hf or Zr could be checked. Other temperatures are nearly unchecked, and the cold values can be much lower still, as Si₃N₄'s was at 100 K.", "at_300_k_w_per_m_k": 0.503, "along_x_y_and_z_at_300_k_w_per_m_k": [0.482, 0.5, 0.526], "by_temperature_w_per_m_k": {"100 K": 0.295, "150 K": 0.378, "200 K": 0.434, "250 K": 0.474, "300 K": 0.503, "400 K": 0.541, "500 K": 0.564, "600 K": 0.579}}, "dielectric_response": {"method": "Perturbation theory in r²SCAN+rVV10 by our DFT code, on a shifted 2×2×2 mesh, with the ions' part from the harmonic modes at Γ. One soft mode can dominate that part in a cell.", "known_error": "These weren't themselves checked against measurements. In 356 oxide cells both constants were a median 2% above those of a method in VASP, whose static constant erred by about 25% against measured oxides. That one was 1.6 to 1.8 times too high for five of nine films with much La or Zr, and only 0.4 to 0.6 of the four highest measured constants, those of Nb₂O₅, SrTa₂O₆, LaLuO₃ and a bismuth borate.", "electronic_dielectric_constant": 3.93, "static_dielectric_constant": 14.4, "mean_born_charges_e": {"O": -2.08, "Si": 3.69, "Te": 4.37}}, "run_times": ["r²SCAN+rVV10 relaxation, perturbation theory with a field and Allen–Feldman sums in our DFT code (99 atoms): 624 s on 16 vCPUs (AMD EPYC)."]}